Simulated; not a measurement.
{"formula": "Y5Co5In", "space_group": "Cmcm", "property": "orbital make-up of the electronic states", "method": {"name": "r²SCAN, with Löwdin's projections of the states", "program": "our DFT code", "known_error": "In our tests on 61 crystals, our DFT code and VASP agreed within 0.05 eV on a centre and 1 point on a share nine times in ten, but another choice of orbitals often changes a share by 10 to 60% of itself, and typically moves a centre by 0.1 eV, or by 0.3 for an early metal's d and 0.7 for a metal's p."}, "notes": ["Our DFT code projects the states on free atoms' orbitals, made orthogonal by Löwdin's method, and our own script averages over energy, so counts and shares are approximate.", "A shell's centre is the mean energy of the middle 80% of its filled states, over all its element's atoms, and its marks are the means around their 10% and 90% points. Its count includes its share of the bonds, so a formally empty shell has one too.", "Energies are from the Fermi level, and states are counted down to −12 eV, or −17 for Y 4d, In 5s and In 5p. A shell may have gaps between its marks, so its centre is a mean and needn't be a level. Weight in a distant band can pull a mark far out, and the centre too.", "Densities of states are of both spins, and are converged to about 5%, except beside narrow peaks and in dips. Those at the Fermi level are averaged over about 0.1 eV, so beside a steep edge they take in its tail.", "The rest of the states lies in shells that aren't named, such as most elements' outer s, or in no orbital, as between the atoms. Most metals' empty p shells aren't projected on, so their neighbours' counts and shares take in part of that weight.", "The d shell of Y is wide enough to take in part of the neighbours' states, so its weight in the filled states and at the Fermi level can be too high.", "These states are calculated without spin–orbit coupling, which would split In 5p.", "The remaining notes are on the crystal's structure and ground state.", "r²SCAN puts the magnetic metals Cr, Fe and Co too low in energy beside many of their compounds, so one that has been made can seem unstable, most of all where that element is among its competing phases.", "r²SCAN can give a metal moments that are too large, or that the real one lacks, and can choose the wrong order."], "structure": {"cell": {"a": 4.25, "b": 10.182, "c": 20.891}, "sites": [["Y", "4c", 0, 0.3048, 0.25], ["Y", "8f", 0, 0.016, 0.1576], ["Y", "8f", 0, 0.2992, 0.0661], ["Co", "4c", 0, 0.6109, 0.25], ["Co", "8f", 0, 0.2864, 0.6566], ["Co", "8f", 0, 0.4055, 0.5671], ["In", "4a", 0, 0, 0]], "relaxed_in": "r²SCAN", "starting_structure": "a guess, made by putting other elements into another crystal's structure, and relaxing or resizing it with learned potentials"}, "values": {"filled_shells": {"Y 4d": {"electrons_per_atom": 2.1, "centre_eV": -1.85, "lower_mark_eV": -3.9, "upper_mark_eV": -0.4}, "Co 3d": {"electrons_per_atom": 7.9, "centre_eV": -2.02, "lower_mark_eV": -3.5, "upper_mark_eV": -0.7}, "In 5s": {"electrons_per_atom": 1.2, "centre_eV": -6.14, "lower_mark_eV": -7.4, "upper_mark_eV": -2.6}, "In 5p": {"electrons_per_atom": 2.5, "centre_eV": -2.39, "lower_mark_eV": -4.4, "upper_mark_eV": -0.6}}, "states_at_the_fermi_level_per_eV_per_atom": 0.54, "mean_states_per_eV_per_atom_in_ranges_from_the_fermi_level": {"−1.5 to 0 eV": 1.12, "−0.3 to 0 eV": 0.68, "0 to 0.3 eV": 0.64, "0 to 1.5 eV": 0.99}, "shares_at_the_fermi_level_percent": {"Co 3d": 41, "Y 4d": 37, "In 5p": 8, "the rest": 14}, "states_at_the_fermi_level_per_eV_per_atom_of_its_element": {"Y 4d": 0.44, "Co 3d": 0.49, "In 5s": 0.021, "In 5p": 0.47}}, "ground_state": {"method": "r²SCAN", "program": "our DFT code", "energy_above_hull_meV_per_atom": 81, "magnetic_order": "antiferromagnetic"}, "notes_on_the_results": {"notes": ["Within 1.5 eV of the Fermi level the density of states, per eV and atom and averaged over about 0.1 eV, is highest (1.67) at the lower end of that range. Within 1.5 eV of the Fermi level it is lowest (0.54) at the Fermi level."]}, "run_times": {"this_property": ["Our DFT code, r²SCAN single point with density of states (44 atoms, 108 k-points, 448-point k-mesh for the density of states, spin-polarised): 17 min on 16 vCPUs (AMD EPYC)."]}}